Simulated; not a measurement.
{"formula": "LaCuGaGe2", "space_group": "I-4m2", "property": "orbital make-up of the electronic states", "method": {"name": "r²SCAN, with Löwdin's projections of the states", "program": "our DFT code", "known_error": "In our tests on 61 crystals, our DFT code and VASP agreed within 0.05 eV on a centre and 1 point on a share nine times in ten, but another choice of orbitals often changes a share by 10 to 60% of itself, and typically moves a centre by 0.1 eV, or by 0.3 for an early metal's d and 0.7 for a metal's p."}, "notes": ["Our DFT code projects the states on free atoms' orbitals, made orthogonal by Löwdin's method, and our own script averages over energy, so counts and shares are approximate.", "A shell's centre is the mean energy of the middle 80% of its filled states, over all its element's atoms, and its marks are the means around their 10% and 90% points. Its count includes its share of the bonds, so a formally empty shell has one too.", "Energies are from the Fermi level, and states are counted down to −12 eV, or −17 for La 5d, Ga 4s, Ga 4p, Ge 4s and Ge 4p. A shell may have gaps between its marks, so its centre is a mean and needn't be a level. Weight in a distant band can pull a mark far out, and the centre too.", "Densities of states are of both spins, and are converged to about 5%, except beside narrow peaks and in dips. Those at the Fermi level are averaged over about 0.1 eV, so beside a steep edge they take in its tail.", "The rest of the states lies in shells that aren't named, such as most elements' outer s, or in no orbital, as between the atoms. Most metals' empty p shells aren't projected on, so their neighbours' counts and shares take in part of that weight.", "The d shell of La is wide enough to take in part of the neighbours' states, so its weight in the filled states and at the Fermi level can be too high.", "The f shell of La is empty in the free atom, so its count is mixed in from other states, and its weight in the filled states and at the Fermi level depends much on the projection."], "values": {"filled_shells": {"La 5d": {"electrons_per_atom": 2.2, "centre_eV": -2.78, "lower_mark_eV": -8.6, "upper_mark_eV": -0.4}, "La 4f": {"electrons_per_atom": 0.2, "centre_eV": -1.6, "lower_mark_eV": -5.4, "upper_mark_eV": -0.1}, "Cu 3d": {"electrons_per_atom": 9.7, "centre_eV": -3.36, "lower_mark_eV": -4.1, "upper_mark_eV": -2.3}, "Ga 4s": {"electrons_per_atom": 1.0, "centre_eV": -7.49, "lower_mark_eV": -11.1, "upper_mark_eV": -2.4}, "Ga 4p": {"electrons_per_atom": 2.1, "centre_eV": -4.69, "lower_mark_eV": -9.9, "upper_mark_eV": -1.3}, "Ge 4s": {"electrons_per_atom": 1.3, "centre_eV": -8.81, "lower_mark_eV": -11.0, "upper_mark_eV": -2.6}, "Ge 4p": {"electrons_per_atom": 2.9, "centre_eV": -3.47, "lower_mark_eV": -7.1, "upper_mark_eV": -0.9}}, "states_at_the_fermi_level_per_eV_per_atom": 0.42, "mean_states_per_eV_per_atom_in_ranges_from_the_fermi_level": {"−1.5 to 0 eV": 0.35, "−0.3 to 0 eV": 0.41, "0 to 0.3 eV": 0.33, "0 to 1.5 eV": 0.46}, "shares_at_the_fermi_level_percent": {"Ge 4p": 32, "La 5d": 29, "La 4f": 8, "Ga 4p": 8, "Cu 3d": 7, "Ge 4s": 6, "Ga 4s": 4, "the rest": 6}, "states_at_the_fermi_level_per_eV_per_atom_of_its_element": {"La 5d": 0.61, "La 4f": 0.16, "Cu 3d": 0.15, "Ga 4s": 0.09, "Ga 4p": 0.16, "Ge 4s": 0.066, "Ge 4p": 0.34}}, "structure": {"cell": {"a": 4.15, "c": 11.314}, "sites": [["La", "2a", 0, 0, 0], ["Cu", "2c", 0, 0.5, 0.25], ["Ga", "2d", 0, 0.5, 0.75], ["Ge", "4e", 0, 0, 0.3808]], "relaxed_in": "r²SCAN", "starting_structure": "a calculated one from the Alexandria database"}, "ground_state": {"method": "r²SCAN", "program": "our DFT code", "energy_above_hull_meV_per_atom": 99, "magnetic_order": "none"}, "notes_on_the_results": {"notes": ["Within 1.5 eV of the Fermi level the density of states, per eV and atom and averaged over about 0.1 eV, is highest (0.93) at the upper end of that range. Within 1.5 eV of the Fermi level it is lowest (0.21) at −0.85 eV."]}, "run_times": {"this_property": ["Our DFT code, r²SCAN single point with density of states (5 atoms, 9×9×9 k-mesh, 17×17×17 k-mesh for the density of states): 1.8 min on 4 vCPUs (Intel Xeon)."]}}